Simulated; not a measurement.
{"material": "amorphous N₅₅Si₄₅ at 3.016 g/cm³", "nominal_atomic_percent": {"N": 55.0, "Si": 45.0}, "how_its_cells_were_made": "Learned potentials (NEPs) cooled 6 melts of about 100 atoms (starting temperature 4800 to 5700 K) at 130 to 160 K/ps, at the stated density. Of several coolings of each, the amorphous one of lowest energy was annealed by the learned potential PET-MAD. The amorphous ones were 6 from NEP89. VASP, in r²SCAN+rVV10 without spin, then relaxed each glass's atoms at 0 K. Springs hindered gas molecules from forming while it was hot. The density is an input. So fast a quench leaves far more dangling bonds than a real film has, and the composition may really crystallise or unmix.", "cell": "Number 4 of 6. One cell's values scatter about the glass's.", "atoms_in_the_cell": {"N": 56, "Si": 46}, "structure": {"method": "A learned potential's quench, last relaxed in r²SCAN+rVV10 by our DFT code.", "cubic_cell_side_angstrom": 10.456, "positions_angstrom": {"N": [[3.21, 4.89, 3.42], [3.73, 0.63, 10.15], [1.84, 3.86, 5.7], [0.68, 1.39, 5.45], [2.27, 2.14, 2.23], [5.44, 6.39, 5.53], [1.48, 8.84, 4.47], [5.67, 2.63, 10.42], [1.01, 10.15, 7.63], [10.04, 2.65, 1.86], [4.22, 8.55, 3.66], [2.8, 6.66, 5.09], [9.15, 5.21, 7.61], [2.31, 6.24, 10.19], [2.64, 9.93, 1.83], [4.98, 1.09, 2.22], [6.24, 4.95, 3.05], [8.95, 5.21, 2.35], [10.13, 2.37, 7.85], [6.46, 5.57, 8.12], [0.56, 6.1, 4.08], [3.03, 3.44, 10.17], [8.13, 6.5, 4.55], [4.37, 8.27, 0.12], [5.85, 0.37, 4.73], [1.5, 4.76, 8.21], [7.55, 9.06, 6.16], [10.43, 4.09, 10.06], [9.5, 3.81, 4.82], [7.51, 2.15, 3.68], [1.08, 1.35, 0.0], [3.97, 4.52, 6.69], [2.37, 2.12, 7.91], [7.53, 4.65, 0.14], [6.44, 10.33, 0.27], [4.64, 2.83, 3.91], [1.74, 8.86, 10.08], [7.1, 7.42, 0.11], [8.45, 9.54, 3.92], [8.14, 1.43, 6.03], [7.07, 4.2, 5.74], [8.16, 0.19, 8.51], [4.97, 5.5, 10.36], [9.92, 7.74, 5.98], [4.34, 8.9, 6.12], [3.05, 0.53, 4.35], [8.48, 1.91, 0.04], [7.57, 3.02, 8.23], [2.02, 7.37, 2.1], [4.14, 6.93, 8.12], [8.72, 7.99, 8.57], [1.16, 4.8, 1.69], [10.12, 6.88, 0.41], [9.0, 9.51, 0.7], [0.33, 0.21, 2.85], [5.96, 8.92, 8.46]], "Si": [[1.91, 8.96, 8.3], [8.51, 1.65, 7.68], [8.38, 2.12, 2.14], [9.44, 5.44, 4.02], [1.85, 5.89, 2.92], [6.58, 5.89, 9.87], [8.55, 8.15, 5.06], [5.98, 8.73, 10.19], [9.12, 10.25, 2.45], [1.02, 3.25, 2.6], [2.58, 1.82, 9.61], [7.49, 0.01, 5.16], [3.91, 6.73, 9.83], [7.57, 9.12, 7.84], [3.57, 1.64, 3.16], [0.97, 1.26, 7.19], [1.34, 7.45, 0.5], [7.57, 4.53, 7.37], [4.23, 7.54, 5.05], [2.56, 3.7, 7.24], [10.28, 4.1, 8.23], [0.62, 3.05, 4.83], [10.18, 2.39, 0.18], [1.09, 7.3, 5.34], [9.7, 6.96, 7.54], [4.54, 3.9, 0.47], [1.43, 6.72, 7.65], [2.6, 8.68, 3.05], [1.28, 0.09, 4.44], [1.46, 0.71, 1.65], [4.66, 4.18, 2.83], [7.5, 4.38, 1.93], [8.07, 0.22, 10.24], [10.02, 5.26, 1.04], [6.68, 5.56, 4.67], [1.79, 4.63, 10.04], [5.89, 1.65, 3.61], [8.81, 7.93, 10.33], [5.03, 5.8, 7.17], [5.21, 1.05, 0.54], [3.07, 4.95, 5.18], [7.25, 3.07, 9.9], [4.32, 8.69, 7.81], [3.17, 9.52, 0.27], [8.06, 2.91, 5.11], [4.38, 9.93, 4.78]]}}, "density": {"method": "It's an input.", "g_per_cm3": 3.02}, "pressure": {"method": "The static pressure at that density, in r²SCAN+rVV10 by our DFT code.", "known_error": "It was within 1.5 GPa of VASP's in 19 films. It depends on the quench, and isn't a prediction of a deposited film's stress.", "gpa": -0.4}, "thermal_conductivity": {"method": "Calculated by the harmonic theory of Allen and Feldman, in r²SCAN+rVV10 without spin, by our plane-wave PAW DFT code. That relaxed the cell's atoms again at its volume, to 0.003 eV/Å, and found its force constants by perturbation theory, at 500 eV and the k-point (¼, ¼, ¼). They were interpolated to 4×4×4 wavevectors, with the long-ranged forces of the Born charges. A mode's diffusivity sums its couplings to the others by the heat flux, and we gave that sum's delta function a Gaussian's standard deviation of 1.8 meV, which is four spacings of the lower half of the modes. The modes have Bose–Einstein statistics, and the structure is frozen at every temperature. Anharmonicity, the long free paths of sound waves, any electrons' heat and a film's interfaces are left out.", "known_error": "It failed its check, and can read far too low. For 17 films of silicon nitride, silicon and carbon at room temperature, it gave a median 0.7 of the measured value, and 0.4 to 1.0 for eight in ten. It told them apart no better than one constant does. Hydrogenated silicon came out at a third of the measured value, and a bulk diamond-like carbon at under a tenth. Three carbon films read 0.8 to 1.5 at room temperature, and 0.4 to 0.9 at 100 K.", "cautions": ["Some of these results are doubtful; see the notes after them."], "at_300_k_w_per_m_k": 1.49, "along_x_y_and_z_at_300_k_w_per_m_k": [1.47, 1.66, 1.34], "by_temperature_w_per_m_k": {"100 K": 0.524, "150 K": 0.867, "200 K": 1.14, "250 K": 1.34, "300 K": 1.49, "400 K": 1.69, "500 K": 1.81, "600 K": 1.89}, "notes_on_the_results": {"cautions": ["In this cell, halving or doubling the Gaussian changes the value at 100 K by 24%."]}}, "dielectric_response": {"method": "Perturbation theory in r²SCAN+rVV10 by our DFT code, on a shifted 2×2×2 mesh, with the ions' part from the harmonic modes at Γ. One soft mode can dominate that part in a cell.", "known_error": "These weren't checked against measurements, and defect levels in a quenched cell's gap can inflate them. In 16 cells the electronic constant was a median 7% above that of a method in VASP, and the static one 11%.", "electronic_dielectric_constant": 4.53, "static_dielectric_constant": 9.22, "mean_born_charges_e": {"N": -2.58, "Si": 3.14}}, "run_times": ["r²SCAN+rVV10 relaxation, perturbation theory with a field and Allen–Feldman sums in our DFT code (102 atoms): 574 s on 16 vCPUs (AMD EPYC)."]}